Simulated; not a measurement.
{"formula": "YAg3Sc2S6", "space_group": "C2/m", "property": "relaxed structure and formation energy", "method": {"name": "r²SCAN", "program": "dft", "known_error": "On compounds other than oxides and halides in our tests, it missed measured formation enthalpies by 0.06 eV per atom and volumes by 1.6% on average. Its competing phases and elements may have used any of our builds. Put on one zero, their energies agreed within 0.13 meV per atom in nine of ten, but about one magnetic run in fifty ended in another state."}, "notes": ["The hull is built from a list of measured and predicted phases of these elements, in the same method. Most of those were relaxed by a learned potential and then loosely by DFT, which in a few left the potential's cell as it was.", "In our tests the cohesive energies of 22 transition metals missed by 0.4 eV per atom on average, and a compound carries its elements' errors in proportion.", "A label such as Ag1 counts that element's sites, in the structure's order.", "Our list of phases has no other structure of this formula, so none was compared.", "r²SCAN puts Cu's and Ag's filled d levels too high, so such a compound's gap is typically 0.6 to 1.1 eV too narrow, and can close."], "values": {"formation_energy_eV_per_atom": -1.442, "energy_above_hull_meV_per_atom": 31, "cohesive_energy_eV_per_atom": 4.65, "band_gap_eV": 1.93, "gap_is_direct": false, "least_direct_gap_eV": 2.06, "density_g_per_cm3": 4.45, "volume_Å3_per_atom": 21.6, "magnetic_order": "none", "dimensions_of_bonding": 3, "is_polar": false, "nearest_neighbours_Å": {"Ag–S": 2.42, "Sc–S": 2.56, "Y–S": 2.73}, "neighbours": {"Ag1": "6 S (2 at 2.42 and 4 at 3.28 Å, the nearest two 180° apart)", "Ag2": "4 S (1 at 2.47, 1 at 2.49 and 2 at 2.88 Å, the nearest two 141° apart) and 2 Ag at 3.06 Å [AgS₄, with angles of 84, 98, 111 and 141°]", "Y": "6 S (4 at 2.73 and 2 at 2.74 Å) [YS₆ octahedron, angles 84 to 96°]", "Sc": "6 S at 2.56 to 2.65 Å [ScS₆ octahedron, angles 85 to 97°]", "S1": "1 Ag at 2.42 Å and 3 Sc (1 at 2.56 and 2 at 2.57 Å)", "S2": "3 Ag (1 at 2.47 and 2 at 2.88 Å), 2 Sc at 2.65 Å and 1 Y at 2.74 Å", "S3": "3 Ag (1 at 2.49 and 2 at 3.28 Å), 1 Sc at 2.60 Å and 2 Y at 2.73 Å"}, "shortest_distances_of_other_pairs_Å": {"Ag–Y": 3.58, "Sc–Sc": 3.74, "Y–Y": 3.85, "Ag–Sc": 3.85, "Y–Sc": 3.91}, "lowest_mixture_of_other_formulas": [{"formula": "AgScS2", "space_group": "R3m", "share_of_atoms": 0.667, "formation_energy_eV_per_atom": -1.428, "structure_is_from": "the Materials Project"}, {"formula": "YAgS2", "space_group": "Pnma", "share_of_atoms": 0.333, "formation_energy_eV_per_atom": -1.566, "structure_is_by_analogy": true}], "energy_above_that_mixture_meV_per_atom": 31}, "structure": {"cell": {"a": 15.449, "b": 3.847, "c": 9.164, "beta": 107.83}, "sites": [["Ag", "2a", 0, 0, 0], ["Ag", "4i", 0.3257, 0, 0.5852], ["Y", "2c", 0, 0, 0.5], ["Sc", "4i", 0.3317, 0, 0.1579], ["S", "4i", 0.1603, 0, 0.0236], ["S", "4i", 0.1827, 0, 0.652], ["S", "4i", 0.4934, 0, 0.7072]], "relaxed_in": "r²SCAN", "before_relaxation": {"source": "a calculated one from the Alexandria database", "space_group": "C2/m", "cell": {"a": 15.414, "b": 3.873, "c": 9.451, "beta": 108.97}, "sites": [["Ag", "2a", 0, 0, 0], ["Ag", "4i", 0.3252, 0, 0.5765], ["Y", "2c", 0, 0, 0.5], ["Sc", "4i", 0.3306, 0, 0.1615], ["S", "4i", 0.1588, 0, 0.0127], ["S", "4i", 0.1864, 0, 0.6562], ["S", "4i", 0.4943, 0, 0.7009]]}}, "notes_on_the_results": {"notes": ["DFT reaches this structure both by itself and after a learned potential has taken the relaxation's first steps. No distortion of lower symmetry was looked for, except any that an order of spins or orbitals brings, so the crystal may be unstable against one.", "Through its 6 S, Ag1 shares edges with 2 Ag, 2 Y and 4 Sc, and corners with 4 Ag (Ag–S–Ag 98°), 4 Y and 2 Sc. Through its 4 S, Ag2 shares edges with 2 Ag, 2 Y and 1 Sc, and corners with 4 Ag (Ag–S–Ag 84 to 98°), 1 Y and 5 Sc. Through its 6 S, Y shares edges with 6 Ag, 2 Y and 4 Sc, and corners with 6 Ag. Through its 6 S, Sc shares edges with 3 Ag, 2 Y and 4 Sc, and corners with 6 Ag.", "The formation energy is relative to fcc Ag, hcp Y (ferromagnetic in r²SCAN, unlike the real metal; the moments lower that metal by about 40 meV per Y atom), hcp Sc (ferromagnetic in r²SCAN, unlike the real metal; the moments lower that metal by about 40 meV per Sc atom) and orthorhombic S₈.", "No moments survive from a start with parallel spins.", "The band gap is indirect, from the zone-boundary point k = (1, 0, −0.5) to the zone-boundary point k = (0.5, 0.5, 0). The least direct gap lies at the zone-boundary point k = (0, 0, 0.5). Here k is in the reciprocal axes of the conventional cell."]}, "run_times": {"relaxation_and_ground_state": ["The learned potential PET-MAD, first guess at the structure, which DFT may not use (12 atoms): 14 s on 4 vCPUs (Intel Xeon).", "r²SCAN single point, 3 runs (12 atoms): from 16 s (36 k-points, spin-polarised) to 19 s (160 k-points) on 4 vCPUs (AMD EPYC), summing to 54 s.", "r²SCAN relaxation, 3 runs (12 atoms): from 15 s (36 k-points, 2 steps) to 38 s (36 k-points, 12 steps) on 4 vCPUs (AMD EPYC), summing to 71 s.", "r²SCAN single point with band energies (12 atoms, 36 k-points, bands at 98 k-points): 9 s on 16 vCPUs (AMD EPYC).", "r²SCAN single point with band energies, 2 runs (12 atoms, 36 k-points): 9 s (bands at 10 k-points) and 14 s (bands at 45 k-points) on 4 vCPUs (AMD EPYC).", "Together these used 13 vCPU-minutes."]}}